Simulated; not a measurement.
{"formula": "V3O5F", "space_group": "P2_1", "property": "plasma frequency and Fermi velocity", "method": {"name": "r²SCAN+U (U = 1 eV on V)", "program": "The DFT code and BoltzTraP2 26.3.1", "known_error": "In our tests on 28 metals, its plasma frequencies missed the measured ones by 13% in the median and were mostly too high, most of all in the magnets Fe and FeSn, at 1.7 and 2.6 times the measured."}, "notes": ["BoltzTraP2 interpolated the bands from 818 irreducible k-points. The sums over the Fermi surface are at 300 K, without spin–orbit coupling. The plasma frequency is Drude's, unscreened. All electrons are taken to have one mean free path λ, which isn't calculated. Correlations that make electrons heavier are left out.", "These figures depend on the U, and this method can leave a real Mott insulator metallic.", "These are the figures of the magnetic order that is given, and can change much with that order.", "The remaining notes are on the crystal's structure and ground state.", "r²SCAN+U can choose the wrong magnetic order, or give one to a crystal that really has none."], "caution": "Some of these results are doubtful; see the notes after them.", "structure": {"cell": {"a": 5.436, "b": 4.513, "c": 7.51, "beta": 92.79}, "sites": [["V", "2a", 0.0704, 0, 0.3377], ["V", "2a", 0.2502, 0.4624, 0.9794], ["V", "2a", 0.4133, 0.9526, 0.6612], ["O", "2a", 0.0539, 0.1648, 0.1048], ["O", "2a", 0.1142, 0.7556, 0.56], ["O", "2a", 0.2074, 0.2638, 0.7669], ["O", "2a", 0.3815, 0.1428, 0.4284], ["O", "2a", 0.4498, 0.7556, 0.9098], ["F", "2a", 0.277, 0.6584, 0.2325]], "relaxed_in": "r²SCAN+U (U = 1 eV on V)", "starting_structure": "a calculated one from the Materials Project"}, "values": {"plasma_frequency_eV": 0.21, "rms_fermi_velocity_1e5_m_per_s": 0.86, "resistivity_times_mean_free_path_1e-16_ohm_m2": null, "lowest_plasma_frequency_eV": 0.05, "highest_plasma_frequency_eV": 0.29, "resistivity_times_mean_free_path_along_best_axis_1e-16_ohm_m2": 580, "resistivity_times_mean_free_path_along_worst_axis_1e-16_ohm_m2": null, "spin_polarisation_of_current_percent": 100}, "ground_state": {"method": "r²SCAN+U", "program": "dft", "energy_above_hull_meV_per_atom": 11, "magnetic_order": "ferromagnetic"}, "notes_on_the_results": {"notes": ["The plasma frequency is 0.29 eV along a, 0.20 along b and 0.05 normal to the ab plane, with a root mean square of 0.21.", "The resistivity times λ is 580 × 10⁻¹⁶ Ω m² along a, 1100 along b and 18000 normal to the ab plane, with a harmonic mean of 1100. A product of over 999 isn't given as a value, since it is only rough, and the k-mesh's noise can make it far too low.", "The mean plasma frequency is 0.21 eV for the majority spin and 0.00 eV for the minority spin, which add in squares. In these sums the two spins have 0.02 and 0.00 states per eV and atom. With one relaxation time, the current's spin polarisation is 100%, in favour of the majority spin.", "A plasma frequency under 0.2 eV may be mostly the k-mesh's noise.", "In this method it has few carriers, whose number rests on a slight overlap of the bands, so these figures are only rough.", "The remaining notes are on the crystal's structure and ground state.", "The crystal lies 11 meV per atom above another structure of this formula, one from the Materials Project in space group Pmn2_1.", "The crystal comes out as a metal with its U, which suits insulators: a U favours moments, and an order of charges or orbitals that would open a gap can be missed."]}, "run_times": {"this_property": ["r²SCAN+U single point with band energies, 6 runs (18 atoms, 480 k-points, spin-polarised): from 38 s (bands at 320 k-points) to 97 s (bands at 409 k-points) on 16 vCPUs, summing to 6.9 min.", "BoltzTraP2, band interpolation and Boltzmann transport, 3 runs (18 atoms, 5 bands): from 3 s (117 irreducible k-points) to 4 s (818 irreducible k-points) on 4 vCPUs (Intel Xeon), summing to 10 s.", "Together these used 1.9 vCPU-hours."]}}